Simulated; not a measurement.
{"formula": "Nb2MnSi3", "space_group": "P6_3/mmc", "property": "Bader charges", "method": {"name": "r²SCAN, with Bader's analysis of the density", "program": "our DFT code", "known_error": "In our tests on over 100 crystals, our DFT code's and VASP's mean charges of an element differed by 0.01 e in the median, and by about 0.3 e at most, in perchlorates, where our DFT code's match a calculation with all the electrons."}, "notes": ["A Bader charge is not an oxidation state: in a salt it's usually smaller, and in an alloy it also counts how the atoms share the space.", "Our own script averages the atoms' charges, and gives any maximum of the density on a bond between two like atoms of a non-metal or metalloid to those atoms.", "Electrons between the atoms, as in an electride, count as an atom's unless the density has a maximum there.", "The remaining notes are on the crystal's structure and ground state.", "r²SCAN can give a metal moments that are too large, or that the real one lacks, and can choose the wrong order."], "structure": {"cell": {"a": 4.943, "c": 7.592}, "sites": [["Nb", "4f", "1/3", "2/3", 0.0686], ["Mn", "2a", 0, 0, 0], ["Si", "6h", 0.8322, 0.6644, 0.25]], "relaxed_in": "r²SCAN", "starting_structure": "a calculated one from the Open Quantum Materials Database"}, "values": {"mean_charges_e": {"Nb": 0.87, "Mn": -0.26, "Si": -0.49}, "mean_basin_volumes_Å3": {"Nb": 13.9, "Mn": 11.7, "Si": 13.6}}, "ground_state": {"method": "r²SCAN", "program": "our DFT code", "energy_above_hull_meV_per_atom": 58, "magnetic_order": "ferromagnetic"}, "run_times": {"this_property": ["Our DFT code, r²SCAN single point with Bader charges (12 atoms, 800 k-points, spin-polarised): 27 s on 16 vCPUs (AMD EPYC)."]}}